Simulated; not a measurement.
{"formula": "Fe3Al", "space_group": "Fm-3m", "property": "relaxed structure and ground state", "method": {"name": "BEEF-vdW", "program": "VASP 6.6.1", "in_general": "The crystal is relaxed with density functional theory in VASP, a plane-wave PAW code, using BEEF-vdW, a nonlocal van der Waals functional that was trained on molecules, solids and surfaces, with spin. DFT starts from a learned potential's guess (PET-MAD or PET-OMat) where that lies near the starting structure, and from the starting structure too where the guess goes far. A few collinear magnetic orders are tried wherever a moment survives, and the relaxation keeps the starting symmetry unless such an order lowers it. All this is at 0 K, for perfectly ordered crystals, without zero-point energy, spin–orbit coupling or a Hubbard U. VASP gives the energies, forces and stresses, and our own optimiser moves the atoms and the cell, with the stress corrected for the finite cutoff."}, "values": {"volume_Å3_per_atom": 12.08, "density_g_per_cm3": 6.68, "formation_energy_eV_per_atom": -0.186, "band_gap_eV": 0.0, "magnetic_order": "ferromagnetic", "net_spin_moment_μB_per_formula_unit": 6.39, "largest_atomic_spin_moment_μB": 2.48}, "structure": {"cell": {"a": 5.783}, "sites": [["Fe", "4a", 0, 0, 0], ["Fe", "8c", 0.25, 0.25, 0.25], ["Al", "4b", 0.5, 0.5, 0.5]], "relaxed_in": "BEEF-vdW", "starting_structure": "a calculated one from the Materials Project", "before_relaxation": {"space_group": "Fm-3m", "cell": {"a": 5.774}, "sites": [["Fe", "4a", 0, 0, 0], ["Fe", "8c", 0.25, 0.25, 0.25], ["Al", "4b", 0.5, 0.5, 0.5]]}}, "notes_on_the_results": {"notes": ["Relaxed Fe₃Al: space group Fm-3m, 4 atoms in the primitive cell, 12.08 Å³ per atom, 6.68 g/cm³", "Neighbours: Fe1 has 8 Fe at 2.50 Å and 6 Al at 2.89 Å. Fe2 has 10 Fe (4 at 2.50 and 6 at 2.89 Å) and 4 Al at 2.50 Å. Al has 14 Fe (8 at 2.50 and 6 at 2.89 Å).", "Formation energy: −0.186 eV per atom, from ferromagnetic bcc Fe (space group Im-3m) and fcc Al (space group Fm-3m).", "Magnetism: ferromagnetic, with a net moment of 6.39 μB per formula unit (μ₀M = 1.541 T). The moments within atomic spheres, whose radii are about 0.4 of each atom's shortest bond and so grow with it, are Fe1 2.48, Fe2 2.14, Al −0.10 μB.", "This is the lowest state found from 14 collinear starts. On the structure relaxed from parallel spins, rougher runs with fewer k-points give the states these energies in meV per Fe, by the share of pairs that are opposed: parallel, 0; 1/4 of Fe1–Fe2 at 2.50 Å and half of Fe2–Fe2 at 2.89 Å, +76; 1/4 of Fe1–Fe2 at 2.50 Å and 1/3 of Fe2–Fe2 at 2.89 Å, +85. With each relaxed and with the full k-points, the best other state of this shape lies 74 meV per Fe higher. One opposed order ends in a cell of another shape, which differs from this one by a strain of up to 9%, and lies 60 meV per Fe above this state. That isn't a coupling of the spins, and isn't counted as one. An order that turns over less often, as with two layers up and two down, or unevenly, as with one spin in four, lies closer to parallel spins, at +60 meV per Fe with the full k-points, but isn't counted as the best other state. The list leaves out further states, from +121 up.", "Band gap (BEEF-vdW): none, so it is a metal. The density of states at the Fermi level, averaged over about 0.1 eV, is 1.02 per eV per atom. Its spin polarisation is 50%, in favour of the minority spin."]}, "run_times": {"this_calculation": ["VASP, BEEF-vdW single point, 17 runs: from 15 s (4 atoms, 5×5×5 k-mesh, spin-polarised, light settings) to 69 min (8 atoms, 256 k-points, spin-polarised, light settings) on 16 vCPUs, summing to 1.9 h.", "VASP, BEEF-vdW single point, 2 runs (16 atoms, spin-polarised): 5.9 min (128 k-points, light settings) and 8.8 min (240 k-points) on 32 vCPUs (AMD EPYC).", "The learned potential PET-OMat, finite-difference Hessian to precondition DFT's relaxation, 6 runs: from 7 s (8 atoms) to 8 s (16 atoms) on 4 vCPUs (Intel Xeon), summing to 46 s.", "VASP, BEEF-vdW relaxation, 5 runs (spin-polarised): from 63 s (4 atoms, 432 k-points, 3 steps) to 6.7 min (8 atoms, 192 k-points, 5 steps) on 16 vCPUs, summing to 21 min.", "VASP, BEEF-vdW relaxation, 2 runs (16 atoms, 108 k-points, spin-polarised): 14 min (3 steps) and 34 min (8 steps) on 32 vCPUs (AMD EPYC).", "VASP, BEEF-vdW single point with band energies (4 atoms, 13×13×13 k-mesh, bands at 96 k-points, spin-polarised): 57 s on 16 vCPUs (Intel Xeon).", "Together these used 70 vCPU-hours."]}}